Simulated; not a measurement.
{"formula": "LiUBrF4", "space_group": "C2/m", "property": "band gap", "method": {"name": "HSE06, without phonons or spin–orbit coupling", "program": "dft", "known_error": "We have no test on such magnets, and in our tests on four magnetic dioxides of actinides HSE06 missed the measured gap by 0.3 eV on average."}, "notes": ["Spin–orbit coupling, which is left out, splits a partly filled f shell, and may change this gap markedly.", "Coordinates of k are in the reciprocal axes of the conventional cell.", "The remaining notes are on the crystal's structure and ground state.", "The ground state's moments on uranium are the spins alone, without the orbital moments that spin–orbit coupling brings. The real moments on uranium, and their order, may be quite different, or they may vanish.", "r²SCAN+U can choose the wrong magnetic order, or give one to a crystal that really has none."], "structure": {"cell": {"a": 10.553, "b": 7.135, "c": 7.034, "beta": 107.78}, "sites": [["Li", "4i", 0.1316, 0, 0.2767], ["U", "4i", 0.2618, 0, 0.8717], ["Br", "4i", 0.4951, 0, 0.246], ["F", "4i", 0.0524, 0, 0.8165], ["F", "4i", 0.194, 0, 0.549], ["F", "8j", 0.2088, 0.1878, 0.1415]], "relaxed_in": "r²SCAN+U (U = 1 eV on uranium)", "starting_structure": "a calculated one from the Alexandria database"}, "values": {"band_gap_eV": 3.25, "gap_type": "direct", "valence_top_at": "zone-boundary point k = (1, 0, 0)", "conduction_bottom_at": "zone-boundary point k = (1, 0, 0)", "least_direct_gap_eV": 3.25, "band_gap_with_spin_orbit_eV": null, "sizes_of_the_largest_moments_within_atomic_spheres_μB": {"U": 1.63}}, "ground_state": {"method": "r²SCAN+U", "program": "dft", "energy_above_hull_meV_per_atom": 35, "band_gap_eV": 1.72, "band_gap_with_spin_orbit_eV": 1.62, "magnetic_order": "antiferromagnetic"}, "notes_on_the_results": {"notes": ["The valence bands are as high at a point near k = (0, 0.67, 0), to within 0.01 eV.", "HSE06 with spin–orbit coupling isn't set up here for magnets. The change that the coupling makes in r²SCAN+U would leave a gap of 3.15 eV, but what it does to this partly filled shell there needn't hold in HSE06."]}, "run_times": {"this_property": ["HSE06 single point with band energies, 2 runs (14 atoms, 30 k-points, bands at 4 k-points, spin-polarised): 4.7 to 7.8 min each on 16 vCPUs.", "PBEsol+U single point, 2 runs (14 atoms, 12 k-points, spin-polarised): 9 to 20 s each on 4 vCPUs (AMD EPYC).", "PBEsol+U search for the lowest filling of the orbitals (14 atoms, 12 k-points, spin-polarised, light settings): 31 s on 4 vCPUs (AMD EPYC).", "Together these used 3.4 vCPU-hours."]}}